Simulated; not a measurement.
{"formula": "HfVRhAl", "space_group": "F-43m", "property": "Bader charges", "method": {"name": "r²SCAN, with Bader's analysis of the density", "program": "our DFT code", "known_error": "In our tests on over 100 crystals, our DFT code's and VASP's mean charges of an element differed by 0.01 e in the median, and by about 0.3 e at most, in perchlorates, where our DFT code's match a calculation with all the electrons."}, "notes": ["A Bader charge is not an oxidation state: in a salt it's usually smaller, and in an alloy it also counts how the atoms share the space.", "Our own script averages the atoms' charges, and gives any maximum of the density on a bond between two like atoms of a non-metal or metalloid to those atoms.", "The values leave out spin–orbit coupling.", "The remaining notes are on the crystal's structure and ground state.", "In an intermetallic compound, boride, carbide or silicide of a transition metal, the gap in r²SCAN can be too wide as well as too narrow.", "r²SCAN can choose the wrong magnetic order, or give one to a crystal that really has none."], "structure": {"cell": {"a": 6.327}, "sites": [["Hf", "4a", 0, 0, 0], ["V", "4c", 0.25, 0.25, 0.25], ["Rh", "4d", 0.75, 0.75, 0.75], ["Al", "4b", 0.5, 0.5, 0.5]], "relaxed_in": "r²SCAN", "starting_structure": "a calculated one from the Alexandria database"}, "values": {"mean_charges_e": {"Hf": 1.33, "V": 0.33, "Rh": -2.53, "Al": 0.87}, "mean_basin_volumes_Å3": {"Hf": 13.8, "V": 13.5, "Rh": 25.1, "Al": 10.9}}, "ground_state": {"method": "r²SCAN", "program": "our DFT code", "energy_above_hull_meV_per_atom": 0, "magnetic_order": "ferromagnetic"}, "run_times": {"this_property": ["Our DFT code, r²SCAN single point with Bader charges (4 atoms, 9×9×9 k-mesh, spin-polarised): 16 s on 4 vCPUs (AMD EPYC)."]}}